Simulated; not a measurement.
{"formula": "AgAlTe2", "space_group": "I-42d", "property": "relaxed structure and ground state", "method": {"name": "LAK", "program": "VASP 6.6.1", "in_general": "The crystal is relaxed with density functional theory in VASP, a plane-wave PAW code, using LAK, a meta-GGA functional, with spin. DFT starts from a learned potential's guess (PET-MAD or PET-OMat) where that lies near the starting structure, and from the starting structure too where the guess goes far. A few collinear magnetic orders are tried wherever a moment survives, and the relaxation keeps the starting symmetry unless such an order lowers it. All this is at 0 K, for perfectly ordered crystals, without zero-point energy, spin–orbit coupling, a Hubbard U or long-range dispersion forces. VASP gives the energies, forces and stresses, and our own optimiser moves the atoms and the cell, with the stress corrected for the finite cutoff.", "caveats": ["Spin–orbit coupling, which is left out, may narrow this gap. In our tests on 257 tellurides, pooled over methods from PBE and r²SCAN to hybrids and G₀W₀, it took 0.2 eV off the gap in the median, and up to 0.6."]}, "values": {"volume_Å3_per_atom": 32.55, "density_g_per_cm3": 4.98, "formation_energy_eV_per_atom": -0.44, "band_gap_eV": 1.72, "least_direct_gap_eV": 1.72, "magnetic_order": "none"}, "structure": {"cell": {"a": 6.528, "c": 12.22}, "sites": [["Ag", "4a", 0, 0, 0], ["Al", "4b", 0, 0, 0.5], ["Te", "8d", 0.278, 0.25, 0.125]], "relaxed_in": "LAK", "starting_structure": "a measured one from the Crystallography Open Database", "before_relaxation": {"space_group": "I-42d", "cell": {"a": 6.296, "c": 11.83}, "sites": [["Ag", "4a", 0, 0, 0], ["Al", "4b", 0, 0, 0.5], ["Te", "8d", 0.26, 0.25, 0.125]]}}, "measured": ["Measured at an unlisted temperature: a = 6.296 Å and c = 11.830 Å (Hahn et al., Zeitschrift für anorganische und allgemeine Chemie, 1953; COD 1509169). The relaxed volume is 11.1% larger. In the measured cell, the relaxed fractional coordinates put every atom within 0.12 Å of its measured place."], "notes_on_the_results": {"notes": ["Relaxed AgAlTe₂: space group I-42d, 8 atoms in the primitive cell, 32.55 Å³ per atom, 4.98 g/cm³", "Neighbours: Ag has 4 Te at 2.88 Å [AgTe₄ tetrahedron, angles 106 to 116°]. Al has 4 Te at 2.66 Å [AlTe₄ tetrahedron]. Te has 2 Al at 2.66 Å and 2 Ag at 2.88 Å.", "Formation energy: −0.440 eV per atom, from fcc Ag (space group Fm-3m), fcc Al (space group Fm-3m) and trigonal Te (space group P3_121).", "Magnetism: no moments survive from a start with parallel spins.", "Band gap (LAK): 1.72 eV, direct, at Γ. Spin–orbit coupling, which is left out, may narrow this gap. In our tests on 257 tellurides, pooled over methods from PBE and r²SCAN to hybrids and G₀W₀, it took 0.2 eV off the gap in the median, and up to 0.6."]}, "run_times": {"this_calculation": ["VASP, LAK single point, 2 runs (8 atoms): 2.0 min (3×3×3 k-mesh, spin-polarised, light settings) and 2.5 min (75 k-points) on 4 vCPUs.", "The learned potential PET-OMat, finite-difference Hessian to precondition DFT's relaxation (8 atoms): 12 s on 4 vCPUs (AMD EPYC).", "VASP, LAK relaxation (8 atoms, 3×3×3 k-mesh, 4 steps): 7.9 min on 4 vCPUs (AMD EPYC).", "VASP, LAK single point with band energies (8 atoms, 32 k-points, bands at 42 k-points): 7.0 min on 4 vCPUs (Intel Xeon).", "Together these used 78 vCPU-minutes."]}}